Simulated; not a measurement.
{"formula": "In2MoO4(TeO3)2", "space_group": "P2_1/c", "property": "point defect", "of": {"defect": "Sb on Te's site", "site": ["Te", "4e", 0.1879, 0.1945, 0.4657]}, "method": {"name": "r²SCAN+rVV10 supercell at one k-point, searched from several starting structures in PBEsol, corrected for its size, and set against HSE06's band edges", "program": "VASP 6.6.1, with our DFT code for the band edges and the permittivity, and pydefect 0.10.1 for the correction", "known_error": "Twenty donors' levels were 0.15 eV from measured ones on average, but the seven deeper than 0.1 eV were 0.4 off and the worst 1.4; formation energies were 0.5 eV off for Schottky and Frenkel pairs, nearly all in halides, and a like calculation of neutral oxygen vacancies was 0.8 eV off."}, "notes": ["Only the nearest neighbours are listed, so longer bonds may be left out. In such a compound of Mo, HSE06's gap may be too wide as well as too narrow, and the levels' depths err with it. The edges' error also passes into the formation energies of charged states, and of those with a shallow or localised carrier.", "The remaining notes are on the crystal's structure and ground state.", "In a wide-gap oxide of Ti, V, Nb, Ta, Mo or W, the gap in r²SCAN+rVV10 is typically 0 to 15% below the measured edge of absorption, by our tests."], "values": {"host_band_gap_eV": 3.92, "stable_charges": [1, -1], "transition_levels": [{"charges": "+1/-1", "above_valence_band_eV": 1.99, "below_conduction_band_eV": 1.93}], "formation_energy_with_fermi_level_at_valence_band_top_eV": {"+1": -0.85, "0": 1.45, "-1": 3.12}, "formation_energy_with_fermi_level_in_mid_gap_eV": 1.11, "growth_for_these_energies": {"favours_the_defect": "most", "chemical_potentials_from_elements_at_0_K_eV": {"Sb": -1.44, "Te": 0.0}, "in_equilibrium_with": ["elemental Te", "solid Mo₄O₁₁ from OQMD", "solid In₂O₃ from the Materials Project", "solid InSbO₄ from Alexandria"]}, "capture_of_a_carrier": {"charge_before": 0, "captures": "electron", "zero_phonon_line_eV": 2.24, "relaxation_energy_eV": 0.97, "mean_phonon_energy_meV": 56, "huang_rhys_factor": 17.2, "classical_barrier_to_nonradiative_capture_eV": 0.42, "emission_peak_if_radiative_eV": 1.28, "emission_width_at_300_K_eV": 0.62}}, "structure": {"cell": {"a": 11.97, "b": 5.342, "c": 16.881, "beta": 131.83}, "sites": [["In", "4e", 0.0312, 0.2079, 0.1863], ["In", "4e", 0.1811, 0.7408, 0.1252], ["Mo", "4e", 0.3304, 0.7303, 0.3924], ["Te", "4e", 0.1879, 0.1945, 0.4657], ["Te", "4e", 0.3923, 0.2346, 0.7649], ["O", "4e", 0.0163, 0.1044, 0.9153], ["O", "4e", 0.0824, 0.0486, 0.3256], ["O", "4e", 0.1023, 0.5926, 0.9791], ["O", "4e", 0.189, 0.5306, 0.3732], ["O", "4e", 0.2067, 0.0759, 0.7186], ["O", "4e", 0.2549, 0.5686, 0.779], ["O", "4e", 0.2757, 0.0848, 0.134], ["O", "4e", 0.393, 0.5825, 0.9989], ["O", "4e", 0.3973, 0.5571, 0.2021], ["O", "4e", 0.48, 0.5783, 0.418]], "relaxed_in": "r²SCAN+rVV10", "starting_structure": "a measured one from the Crystallography Open Database"}, "ground_state": {"method": "r²SCAN+rVV10", "program": "our DFT code", "energy_above_hull_meV_per_atom": 0, "magnetic_order": "none"}, "notes_on_the_results": {"notes": ["Charges from +1 to −1 were calculated, in a supercell of 120 atoms whose images lie 10.7 Å apart. There, at one mean-value k-point, away from Γ, VASP relaxed eight defect structures with PBEsol, and then, with r²SCAN+rVV10, the best at each charge that the defect held. A relaxation stops, often at its first step in the second functional, once it is predicted to gain under 4 meV more in the first or 8 meV in the second, and that gain is counted. One that runs out of steps may have up to 50 meV left. The size correction (after Kumagai and Oba) uses a static permittivity of 11.9 to 19.5 by axis. Of two sites it is on the one that is lowest at a charge of −1, by 0.04 eV in PBEsol. Its other charges were started only there, and on another site its levels may differ.", "Aligned by the mean electrostatic potential, HSE06's valence-band top lies 0.54 eV below r²SCAN+rVV10's, and its conduction-band bottom 0.32 eV above r²SCAN+rVV10's, whose gap is 3.06 eV with the supercell's settings. These values leave out spin–orbit coupling, which hardly changes the ground state's gap. Unless it is said below, a deep level stays put while those edges move, so its depth changes by that edge's shift.", "The level (+1/−1) takes more than one electron at once (negative U), and there the charge 0 lies 0.31 eV higher.", "At a charge of −1, it has 3 O at 2.03 to 2.07 Å, where Te had 3 O at 1.94 Å. At a charge of +1, it has 6 O at 1.96 to 2.08 Å, where Te had 3 O at 1.94 Å, and 2 O atoms have moved 0.6 to 0.7 Å towards the defect's site.", "At a charge of 0 the defect can capture an electron from the conduction-band bottom, which frees 2.24 eV. The atoms then move, by 4.3 amu^½ Å in mass-weighted distance, and give 0.97 eV to phonons, so the emission peaks at 1.28 eV. Of that relaxation, 0.24 eV is the correction for the cell's size, mostly for the ions' polarisation beyond it. The motion and its forces are only those within the cell. By the forces that set off that motion, the phonons' mean energy is 56 meV, and so the Huang–Rhys factor is 17. That makes the band 0.55 eV wide at half its height in the cold, and 0.62 eV at 300 K. The two states' parabolas cross 0.42 eV up, which is the classical barrier to capture without light. Any error in HSE06's gap passes into these energies. This capture is at the level (0/−1), 1.67 eV above the valence-band top and 2.24 eV below the conduction-band bottom. That isn't among the levels above, since the state at a charge of 0 misses being stable by 0.31 eV where it comes nearest. In that state, with one unpaired electron and 33% of the atoms' spin on one Sb, it has 6 O at 1.99 to 2.41 Å, where Te had 5 O at 1.94 to 2.57 Å. Stiff modes rule the phonons' mean energy, so the Huang–Rhys factor is a lower bound. The electron is taken from its band's edge, though by this method it first traps itself in this crystal, by 0.64 eV, which would lower the zero-phonon line by as much. In our tests in GaN, this method's emission peaks were 0.15 to 0.9 eV too low.", "O₂ is taken as no richer than at 1000 K and 1 bar, and all else is at 0 K. With the Fermi level less than 0.85 eV above the valence-band top, or less than 0.79 eV below the conduction-band bottom, its energy is below zero, so it would form until it had pushed the Fermi level back."]}, "run_times": {"this_property": ["Our DFT code, r²SCAN single point, 2 runs (60 atoms): 42 s (60 k-points) and 2.1 min (12 k-points) on 16 vCPUs (Intel Xeon).", "Our DFT code, r²SCAN single point with band energies, 4 runs (60 atoms): from 67 s (12 k-points, bands at 37 k-points) to 91 s (12 k-points, bands at 20 k-points) on 16 vCPUs (Intel Xeon), summing to 5.1 min.", "Our DFT code, HSE06 single point with band energies (60 atoms, 8 k-points, bands at 1 k-point): 3.9 min on 32 vCPUs (Intel Xeon).", "Our DFT code, r²SCAN DFPT Γ-point phonons, permittivity and Born charges with their ground state (60 atoms, 12 k-points, 144-point k-mesh for the field's response in a reduced basis): 2.1 h on 32 vCPUs (Intel Xeon).", "pydefect, finite-size charge corrections, 18 runs: 2 to 4 s each on 4 vCPUs, summing to 52 s.", "Its runs, timed or not, include those on the perfect crystal, and any on an element, but not those behind its hull of competing phases."]}}